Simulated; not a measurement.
{"formula": "Y3MgIr8", "space_group": "R3m", "property": "Bader charges", "method": {"name": "r²SCAN, with Bader's analysis of the density", "program": "our DFT code", "known_error": "In our tests on over 100 crystals, our DFT code's and VASP's mean charges of an element differed by 0.01 e in the median, and by about 0.3 e at most, in perchlorates, where our DFT code's match a calculation with all the electrons."}, "notes": ["A Bader charge is not an oxidation state: in a salt it's usually smaller, and in an alloy it also counts how the atoms share the space.", "Our own script averages the atoms' charges, and gives any maximum of the density on a bond between two like atoms of a non-metal or metalloid to those atoms.", "Electrons between the atoms, as in an electride, count as an atom's unless the density has a maximum there.", "The values leave out spin–orbit coupling."], "values": {"mean_charges_e": {"Y": 1.75, "Mg": 1.64, "Ir": -0.86}, "mean_basin_volumes_Å3": {"Y": 13.9, "Mg": 6.0, "Ir": 20.3}}, "structure": {"cell": {"a": 5.295, "c": 25.957}, "sites": [["Y", "3a", 0, 0, 0], ["Y", "3a", 0, 0, 0.1272], ["Y", "3a", 0, 0, 0.5066], ["Mg", "3a", 0, 0, 0.6295], ["Ir", "3a", 0, 0, 0.315], ["Ir", "3a", 0, 0, 0.8152], ["Ir", "9b", 0.1671, 0.8329, 0.398], ["Ir", "9b", 0.1669, 0.8331, 0.8993]], "relaxed_in": "r²SCAN", "starting_structure": "a calculated one from the Alexandria database"}, "ground_state": {"method": "r²SCAN", "program": "our DFT code", "energy_above_hull_meV_per_atom": 7, "magnetic_order": "none"}, "run_times": {"this_property": ["Our DFT code, r²SCAN single point with Bader charges (12 atoms, 500 k-points): 49 s on 4 vCPUs (AMD EPYC)."]}}